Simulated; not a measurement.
{"formula": "Ge3As2P", "space_group": "C2/m", "property": "Seebeck coefficient against doping and temperature", "of": {"carriers": "holes"}, "method": {"name": "Boltzmann equation at a constant relaxation time, on r²SCAN's bands with spin–orbit coupling and without rVV10", "program": "The DFT code and BoltzTraP2 26.3.1", "known_error": "In our tests on 18 doped crystals with gaps under 1 eV in r²SCAN, it missed 76 measured coefficients by 24 μV/K in the median, and nine in ten by under 100. Our checks add no k-points between the lines that a note describes, so a value can occasionally be off by several times what they show, above all where many bands cross near an edge, as in a supercell."}, "notes": ["Each mass is that of one parabolic band with as many holes and the same conductivity or Seebeck coefficient. Those are of the holes alone, and count the undoped crystal's own among them.", "While one sign of carrier conducts, the coefficient depends on how the relaxation time changes with energy, and not on its length. The second set of values has scattering in proportion to the density of states, which in doped crystals missed measurements by more, nearly always falling short, and sometimes had the wrong sign.", "The highest power factor is sought among the dopings of 10¹⁷ to 10²¹ per cm³ that give the coefficient the carriers' own sign, and leave the Fermi level within 0.5 eV of the gap.", "Doping only moves the Fermi level in the static crystal's bands, which is crude at 10²¹ per cm³. Phonon drag and polarons are left out, and whether the crystal can be so doped or so heated isn't calculated."], "caution": "Some of these results are doubtful; see the notes after them.", "structure": {"cell": {"a": 15.843, "b": 3.729, "c": 9.525, "beta": 103.19}, "sites": [["Ge", "4i", 0.0681, 0, 0.0917], ["Ge", "4i", 0.2554, 0, 0.709], ["Ge", "4i", 0.3701, 0, 0.5745], ["As", "4i", 0.0331, 0, 0.3331], ["As", "4i", 0.3419, 0, 0.9566], ["P", "4i", 0.339, 0, 0.3226]], "relaxed_in": "r²SCAN+rVV10", "starting_structure": "a calculated one, made by putting other elements into a structure from the Materials Project or the Crystallography Open Database and relaxing it with the learned potential PET-OMat"}, "values": {"net_doping_per_cm3": [1e+18, 1e+19, 1e+20, 1e+21], "seebeck_coefficient_microvolt_per_K": {"300 K": [456, 262, 102, 15], "600 K": [530, 347, 161, 32], "900 K": [92, 356, 198, 49]}, "seebeck_coefficient_with_scattering_by_density_of_states_microvolt_per_K": {"300 K": [406, 211, 65, -2], "600 K": [494, 307, 137, 2], "900 K": [283, 348, 179, 10]}, "seebeck_coefficient_by_axis_microvolt_per_K": {"best conducting": {"300 K": [446, 252, 94, 13], "600 K": [530, 338, 153, 29], "900 K": [320, 369, 190, 45]}, "second": {"300 K": [510, 314, 131, 17], "600 K": [558, 383, 184, 35], "900 K": [-1, 368, 218, 54]}, "third": {"300 K": [438, 239, 48, 20], "600 K": [351, 299, 111, 42], "900 K": [-520, 30, 161, 79]}}, "conductivity_over_relaxation_time_1e18_per_ohm_m_s": {"300 K": [0.078, 0.77, 6.6, 43], "600 K": [0.067, 0.65, 6.0, 43], "900 K": [0.22, 0.63, 5.6, 42]}, "conductivity_over_relaxation_time_by_axis_1e18_per_ohm_m_s": {"best conducting": {"300 K": [0.19, 1.8, 14, 76], "600 K": [0.15, 1.4, 13, 77], "900 K": [0.35, 1.3, 11, 76]}, "second": {"300 K": [0.038, 0.4, 5.0, 49], "600 K": [0.048, 0.47, 5.0, 49], "900 K": [0.21, 0.53, 5.0, 48]}, "third": {"300 K": [0.01, 0.1, 0.64, 2.8], "600 K": [0.0074, 0.064, 0.46, 2.8], "900 K": [0.098, 0.068, 0.39, 2.9]}}, "undoped_seebeck_coefficient_microvolt_per_K": {"300 K": 63, "600 K": -26, "900 K": -44}, "undoped_seebeck_coefficient_with_scattering_by_density_of_states_microvolt_per_K": {"300 K": null, "600 K": 196, "900 K": 200}, "undoped_seebeck_coefficient_by_axis_microvolt_per_K": {"best conducting": {"300 K": 809, "600 K": 380, "900 K": 239}, "second": {"300 K": -444, "600 K": -197, "900 K": -146}, "third": {"300 K": -1067, "600 K": -693, "900 K": -547}}, "undoped_conductivity_over_relaxation_time_1e18_per_ohm_m_s": {"300 K": 6.1e-06, "600 K": 0.013, "900 K": 0.21}, "undoped_conductivity_over_relaxation_time_by_axis_1e18_per_ohm_m_s": {"best conducting": {"300 K": 9.5e-06, "600 K": 0.018, "900 K": 0.29}, "second": {"300 K": 4.7e-06, "600 K": 0.012, "900 K": 0.21}, "third": {"300 K": 4.2e-06, "600 K": 0.0081, "900 K": 0.12}}, "undoped_carriers_of_each_sign_per_cm3": {"300 K": 42000000000000.0, "600 K": 9.7e+16, "900 K": 1.8e+18}, "fermi_level_below_the_valence_band_top_eV": {"300 K": [-0.08, -0.01, 0.08, 0.49], "600 K": [-0.21, -0.09, 0.06, 0.48], "900 K": [-0.29, -0.18, 0.02, 0.47]}, "conductivity_mass_in_electron_masses": {"300 K": [0.36, 0.37, 0.43, 0.66], "600 K": [0.43, 0.43, 0.47, 0.66], "900 K": [0.47, 0.48, 0.5, 0.67]}, "seebeck_mass_in_electron_masses": {"300 K": [0.75, 0.75, 0.79, 0.49], "600 K": [0.74, 0.74, 0.73, 0.53], "900 K": [0.7, 0.7, 0.68, 0.55]}, "highest_power_factor_over_relaxation_time_1e10_W_per_m_K2_s": {"300 K": 7.3, "600 K": 16, "900 K": 23}, "doping_at_that_power_factor_per_cm3": {"300 K": 5e+19, "600 K": 1e+20, "900 K": 1e+20}, "seebeck_coefficient_at_that_power_factor_microvolt_per_K": {"300 K": 143, "600 K": 164, "900 K": 170}, "gap_of_these_bands_eV": 0.68}, "ground_state": {"method": "r²SCAN+rVV10", "program": "dft", "energy_above_hull_meV_per_atom": 1, "magnetic_order": "none"}, "notes_on_the_results": {"notes": ["The undoped crystal's own electrons and holes change the coefficient by 10 μV/K or more up to 10¹⁸ per cm³ at 600 K and up to 10¹⁹ at 900 K, and the second set's often at heavier doping and lower temperature too. Those values hang on the gap, and on giving electrons and holes the same relaxation time. r²SCAN usually makes a gap too narrow. HSE06 gives these bands a gap of 0.98 eV.", "The bands have a gap of 0.68 eV, against a gap of 0.68 eV without spin–orbit coupling.", "Within 0.3 eV of their top, the valence bands have maxima at the zone-boundary point k = (1, 0, −0.5) (one valley). Here k is in the reciprocal axes of the conventional cell. Valleys with a barrier of under 15 meV between them count as one. Where two bands cross, the interpolation can make the crossing look like a valley.", "The sums count the calculated bands' states within 1.2 eV of the band edges, with BoltzTraP2's limit on the Fermi function's argument (fd._FD_XMAX) set to 60. For the second set, our script finds the mean squared velocity at each energy in bins of 0.005 meV, on up to eight randomly shifted k-meshes.", "BoltzTraP2 interpolated the bands from 1,407 k-points that symmetry leaves distinct, and misses further points near the edges by about 2 meV. The crystal's lattice planes lie up to 9.3 Å apart, so each k-point near a band edge was put on a line of 12 across the zone, at right angles to those planes. As a check, the sums were repeated with lines of half as many, and with a Fourier series that is smoother from one line to the next, each time with other random shifts. That changes the given tables of Seebeck coefficients and conductivities by 2% or less, with a coefficient's size taken as at least 86 μV/K and at most 500. Any that it changes by over 5%, or doesn't give, is null, as is an axis's coefficient wherever its conductivity is. So is any mass or power factor that rests on one, or itself changes by over 10%, or whose best doping isn't settled.", "The undoped values hang on the gap, and the coefficient above all on the assumption that electrons and holes have the same relaxation time. At 600 and 900 K the two sets disagree even in its sign, so the bands alone don't settle it. At 300 and 600 K they hold only for a perfect crystal, since a real one's defects can outnumber so few carriers.", "The values without an axis are for grains of all orientations side by side. In so low a symmetry the axes are the conductivity's principal ones, which are found anew at each doping and temperature. It can conduct under 5% as well along the third as it does at best, so the coefficient there is of little use, and a few carriers of the other sign can set it.", "The remaining notes are on the crystal's structure and ground state.", "At its size, the gap in r²SCAN+rVV10 is typically 20 to 40% too narrow, by our tests, and can be under half the real one."]}, "run_times": {"this_property": ["r²SCAN single point, 2 runs (12 atoms): 10 s (36 k-points) and 15 s (144 k-points) on 4 vCPUs (AMD EPYC).", "r²SCAN single point with band energies, 2 runs (12 atoms, 96 k-points): 8 s (bands at 39 k-points) and 20 s (bands at 139 k-points) on 16 vCPUs (AMD EPYC).", "r²SCAN single point with band energies (12 atoms, 96 k-points, bands at 20 k-points): 18 s on 4 vCPUs (AMD EPYC).", "r²SCAN+SOC single point with band energies, 5 runs (12 atoms, 81 k-points): from 19 s (bands at 43 k-points) to 1.7 min (bands at 200 k-points) on 16 vCPUs, summing to 4.3 min.", "r²SCAN+SOC single point with band energies, 4 runs (12 atoms, 81 k-points): from 47 s to 4.6 min (both of those: bands at 209 k-points) on 16 vCPUs (Intel Xeon), summing to 9.5 min.", "BoltzTraP2, band interpolation and Boltzmann transport, 3 runs (12 atoms, 8 bands): from 32 s (1,407 irreducible k-points) to 73 s (1,197 irreducible k-points) on 4 vCPUs, summing to 2.9 min.", "BoltzTraP2, band interpolation and search for valleys (12 atoms, 8 bands, 578 irreducible k-points): 17 s on 4 vCPUs (Intel Xeon).", "Together these used 4.1 vCPU-hours."]}}